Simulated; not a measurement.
{"material": "amorphous SiO₂/largely crystalline HfO₂ with an oxide layer of 50% Sc and 50% Sr", "family": "dipole layers between amorphous silica and largely crystalline hafnia", "design": {"dopant": "Sr", "codopant": "Sc", "share": 50}, "added_cations_1e14_per_cm2": {"Sc": 3.63, "Sr": 3.63}, "method": "Learned potentials made this structure. NEP89 quenched the two films, and PET-MAD relaxed them, and then, with every mass set to 25 u, melted the middle of the stack at 5000 K, held it at 3200 K for 4.5 ps, cooled it to 1400 K in 9 ps and then to 100 K, and relaxed it. r²SCAN at 500 eV (PAW, Γ point, dipole correction) then relaxed it for up to 12 steps, towards 0.12 eV/Å. Atoms tagged 0 stayed where the potentials put them, and those tagged 2 moved as one body. The undoped stacks' and crystalline oxides' values were calculated beforehand in the DFT code, with the same PAW files. A threshold shift is the vacuum step of a blank, which is the same stack with a layer of HfO₂, less this stack's.", "check_against_measurements": "This method missed its check: for six elements, differences between mean shifts were 0.32 V off, where 0.25 was allowed and predicting no change gives 0.44. That supports a large change's direction, and not its size. The other quantities are unchecked. Measured with Sc alone, in other stacks: −0.05 V for a whole film of its oxide, with fixed charge taken out (Adachi et al., ECS Transactions 11(4), 157, 2007). Measured with Sr alone, in other stacks: the most negative of five caps of unknown dose (Kirsch et al., Applied Physics Letters, 2008), whose shifts were 0.25 to 0.6 V in size (Sivasubramani et al., VLSI Symposium 2007).", "limits": "There is no silicon channel, gate metal or fixed charge, and the layer was put at the interface by hand. The potentials have no explicit long-range electrostatics. PET-MAD's energies favour large dipoles more than r²SCAN's do, so it probably exaggerates differences between layers. The slab's free faces can set its gap. The melt's height is fixed by an assumed volume for each oxide, which the added thickness mostly repeats.", "note": "This is one small glass. Its step scatters from glass to glass by 0.6 to 1.2 V, depending on the layer, so only the mean of many is a prediction. A state's shares are as the DFT code divides it among the atoms, and another division would give other shares.", "zero_of_the_shifts": "The blank only adds HfO₂ to HfO₂, which should shift nothing, yet its vacuum step lies 0.26 ± 0.05 V from that of the stack with no layer, for an unknown cause. So the zero of these shifts is unsure by about that much, and those from the blank were mostly more negative than the measured ones.", "threshold_shift_of_all_cells_V": {"mean": -0.715, "standard_error": 0.079, "cells": 128, "mean_from_the_stack_with_no_layer": -0.45}, "r2SCAN": {"vacuum_step_hafnia_less_silica_eV": -0.641, "slab_gap_eV": 4.145, "highest_filled_state_shares": {"O": 0.96, "Si": 0.0, "Hf": 0.04, "Sr": 0.0, "Sc": 0.0}, "lowest_empty_state_shares": {"O": 0.25, "Si": 0.02, "Hf": 0.06, "Sr": 0.0, "Sc": 0.67}, "threshold_shift_V": -1.055, "largest_force_left_eV_per_angstrom": 0.114, "dopants": {"Sc": {"effective_coordination_number": 4.39, "oxygen_bond_angstrom": 2.056, "share_of_its_oxygens_on_Si": 0.31, "share_of_its_oxygens_on_Hf": 0.81}, "Sr": {"effective_coordination_number": 6.09, "oxygen_bond_angstrom": 2.583, "share_of_its_oxygens_on_Si": 0.48, "share_of_its_oxygens_on_Hf": 0.7}}, "Si_O_Si_bridges": 41, "oxygens_on_one_Si": 14, "O_O_bonds": 0}, "structure_from_the_learned_potentials": {"cell_angstrom": [10.5, 10.5, 29.0], "elements": "O O O O O Si Si O O O O O O O Si O O Si O O O Si Si Si Si O O Si O O O Si O Si O O O O O O O Si O O O Si O Si O O Si Si O O Si O Si O O Si Si O O O Si O Si O O Si O Si O O O O Hf Hf O Hf Hf O O O O O O O O Hf O O Hf Hf O Hf O Hf Hf O O O Hf O Hf Hf O Hf O Hf O O O O Hf O Hf Hf O Hf O Hf O Hf O O O O O O O O O O O O O O O Hf Hf Hf O O Sr O O Sc O O Sc O O O Sr Sr Sr O Sc Sc O O", "tags": "000100001100000111100001011101001111100100100110101111101101001110011110211212212211111222212122211111211222112122121222111211122212112221212112111111111111111111", "positions_angstrom": [[8.595, 2.858, 5.28], [7.49, 2.323, 7.59], [4.572, 2.184, 7.875], [4.222, 7.006, 12.434], [8.938, 7.068, 8.532], [7.246, 3.088, 6.181], [4.482, 1.883, 6.285], [7.182, 4.684, 6.464], [7.757, 5.574, 10.752], [3.561, 5.222, 9.928], [0.291, 10.341, 7.945], [3.583, 8.041, 5.828], [9.866, 8.601, 6.238], [5.073, 6.066, 6.392], [10.054, 2.414, 5.882], [7.684, 2.875, 11.65], [2.003, 4.617, 11.872], [4.472, 1.83, 9.478], [1.697, 3.816, 15.027], [5.875, 2.416, 5.601], [7.478, 7.368, 6.43], [3.532, 6.531, 6.432], [8.811, 2.454, 8.512], [4.56, 8.552, 12.158], [6.568, 6.095, 6.967], [8.826, 3.735, 9.443], [1.97, 8.857, 10.326], [0.871, 2.418, 15.223], [2.935, 6.519, 7.953], [3.491, 0.566, 9.812], [10.207, 0.818, 5.544], [3.209, 9.513, 6.416], [4.569, 4.351, 12.484], [0.636, 8.665, 11.208], [0.649, 9.406, 12.624], [1.678, 1.618, 16.446], [9.03, 1.151, 9.446], [2.65, 5.409, 5.619], [6.499, 6.269, 8.588], [6.028, 1.603, 9.917], [4.184, 0.282, 6.04], [2.167, 3.931, 6.16], [0.954, 5.544, 9.67], [8.343, 9.506, 8.057], [10.048, 2.59, 7.492], [7.689, 6.757, 9.619], [3.715, 2.837, 10.557], [9.527, 10.202, 8.954], [9.91, 4.54, 11.694], [0.786, 3.398, 5.456], [3.528, 4.323, 11.268], [2.802, 7.583, 15.683], [6.132, 8.734, 12.663], [4.506, 8.818, 10.508], [0.711, 5.436, 11.276], [2.064, 4.099, 7.794], [3.303, 9.456, 9.623], [3.744, 9.559, 13.082], [1.741, 9.798, 5.82], [8.496, 4.145, 10.958], [8.673, 8.107, 7.262], [3.147, 9.31, 8.018], [0.463, 7.03, 11.738], [7.503, 8.079, 10.546], [7.546, 8.98, 11.919], [3.262, 2.797, 5.755], [2.335, 5.307, 8.865], [9.964, 9.279, 10.234], [8.705, 8.676, 13.019], [6.741, 1.445, 11.384], [7.702, 0.104, 11.552], [0.245, 10.005, 6.354], [3.926, 2.778, 23.653], [4.487, 1.643, 17.646], [7.315, 4.181, 19.237], [1.484, 2.777, 23.714], [6.258, 8.326, 19.153], [2.634, 4.526, 23.288], [9.134, 8.026, 21.699], [0.927, 5.36, 16.302], [0.045, 6.276, 22.189], [9.174, 9.781, 23.65], [7.533, 1.425, 18.297], [2.238, 2.087, 19.55], [8.099, 0.809, 14.864], [10.404, 9.887, 20.125], [9.897, 2.832, 19.79], [9.174, 2.781, 23.652], [6.732, 2.778, 23.707], [2.633, 1.026, 23.287], [6.414, 1.029, 21.888], [5.201, 2.421, 20.069], [7.88, 4.528, 23.281], [9.046, 4.933, 19.479], [1.484, 9.775, 23.712], [0.047, 2.778, 22.183], [9.136, 1.034, 21.696], [8.524, 1.71, 16.522], [8.987, 0.796, 19.613], [7.988, 6.842, 19.314], [7.998, 9.506, 19.335], [5.113, 9.757, 20.03], [2.633, 8.025, 23.289], [4.944, 6.747, 19.262], [3.792, 0.928, 19.467], [5.295, 6.279, 22.179], [6.409, 4.529, 21.89], [7.88, 8.027, 23.281], [4.123, 1.878, 14.935], [3.52, 3.105, 16.383], [3.886, 1.029, 21.702], [2.637, 6.663, 17.063], [6.733, 6.279, 23.705], [3.926, 9.781, 23.659], [9.54, 8.089, 19.513], [3.885, 8.032, 21.702], [4.94, 6.242, 17.249], [7.883, 1.029, 23.279], [1.162, 1.027, 21.898], [0.049, 9.776, 22.183], [0.038, 6.366, 20.087], [6.077, 2.963, 18.406], [5.574, 8.495, 17.382], [5.296, 2.778, 22.18], [4.711, 4.272, 17.733], [9.852, 5.025, 17.62], [2.508, 10.002, 18.569], [1.16, 4.529, 21.902], [1.486, 6.276, 23.72], [3.929, 6.279, 23.656], [9.781, 6.057, 15.127], [6.734, 9.779, 23.707], [1.651, 6.878, 14.792], [10.075, 0.85, 17.814], [9.131, 4.534, 21.697], [3.882, 4.532, 21.699], [9.174, 6.278, 23.661], [6.79, 6.14, 16.798], [1.162, 8.023, 21.9], [1.119, 9.914, 17.145], [5.295, 9.779, 22.184], [5.028, 5.834, 13.853], [6.896, 5.293, 14.121], [6.411, 8.029, 21.89], [3.078, 1.244, 12.768], [1.932, 4.087, 17.518], [5.596, 1.369, 12.466], [9.716, 10.484, 13.795], [0.652, 1.492, 13.938], [7.262, 3.237, 16.366], [0.903, 2.624, 18.369], [10.366, 9.363, 15.268], [2.598, 9.155, 15.925], [0.296, 8.305, 17.945], [4.921, 9.968, 15.393], [2.587, 7.686, 19.566], [6.202, 2.876, 14.112], [4.338, 4.704, 15.335], [8.065, 5.16, 15.815], [10.358, 7.692, 14.079], [4.366, 7.319, 15.264], [9.977, 2.948, 15.898]]}, "structure_after_r2SCAN": {"cell_angstrom": [10.5, 10.5, 29.0], "elements": "O O O O O Si Si O O O O O O O Si O O Si O O O Si Si Si Si O O Si O O O Si O Si O O O O O O O Si O O O Si O Si O O Si Si O O Si O Si O O Si Si O O O Si O Si O O Si O Si O O O O Hf Hf O Hf Hf O O O O O O O O Hf O O Hf Hf O Hf O Hf Hf O O O Hf O Hf Hf O Hf O Hf O O O O Hf O Hf Hf O Hf O Hf O Hf O O O O O O O O O O O O O O O Hf Hf Hf O O Sr O O Sc O O Sc O O O Sr Sr Sr O Sc Sc O O", "tags": "000100001100000111100001011101001111100100100110101111101101001110011110211212212211111222212122211111211222112122121222111211122212112221212112111111111111111111", "positions_angstrom": [[8.595, 2.858, 5.28], [7.49, 2.323, 7.59], [4.572, 2.184, 7.875], [4.191, 7.041, 12.319], [8.938, 7.068, 8.532], [7.246, 3.088, 6.181], [4.482, 1.883, 6.285], [7.182, 4.684, 6.464], [7.81, 5.603, 10.736], [3.596, 5.226, 9.858], [0.291, 10.341, 7.945], [3.583, 8.041, 5.828], [9.866, 8.601, 6.238], [5.073, 6.066, 6.392], [10.054, 2.414, 5.882], [7.67, 2.865, 11.616], [2.064, 4.678, 11.842], [4.455, 1.856, 9.48], [1.278, 4.216, 14.624], [5.875, 2.416, 5.601], [7.478, 7.368, 6.43], [3.532, 6.531, 6.432], [8.811, 2.454, 8.512], [4.496, 8.578, 12.028], [6.568, 6.095, 6.967], [8.826, 3.73, 9.45], [1.975, 8.894, 10.318], [0.497, 2.8, 14.79], [2.935, 6.519, 7.953], [3.458, 0.597, 9.803], [10.207, 0.818, 5.544], [3.209, 9.513, 6.416], [4.76, 4.519, 12.275], [0.629, 8.686, 11.173], [0.561, 9.544, 12.523], [1.329, 2.014, 16.012], [9.043, 1.152, 9.445], [2.65, 5.409, 5.619], [6.499, 6.269, 8.588], [6.021, 1.615, 9.875], [4.184, 0.282, 6.04], [2.167, 3.931, 6.16], [0.963, 5.566, 9.669], [8.343, 9.506, 8.057], [10.048, 2.59, 7.492], [7.687, 6.759, 9.604], [3.699, 2.864, 10.548], [9.527, 10.202, 8.954], [9.943, 4.544, 11.682], [0.786, 3.398, 5.456], [3.594, 4.392, 11.23], [2.678, 7.951, 15.43], [6.054, 8.783, 12.6], [4.537, 8.828, 10.386], [0.738, 5.468, 11.282], [2.064, 4.099, 7.794], [3.295, 9.487, 9.598], [3.627, 9.617, 12.854], [1.741, 9.798, 5.82], [8.508, 4.16, 10.97], [8.673, 8.107, 7.262], [3.147, 9.31, 8.018], [0.458, 7.076, 11.698], [7.431, 8.104, 10.484], [7.46, 9.008, 11.834], [3.262, 2.797, 5.755], [2.335, 5.307, 8.865], [9.945, 9.246, 10.192], [8.608, 8.739, 12.927], [6.717, 1.452, 11.342], [7.717, 0.13, 11.508], [0.245, 10.005, 6.354], [3.632, 3.222, 23.27], [4.281, 2.031, 17.278], [7.118, 4.698, 18.624], [1.19, 3.221, 23.33], [6.071, 8.737, 18.932], [2.34, 4.97, 22.905], [8.84, 8.47, 21.316], [0.806, 5.702, 16.012], [-0.249, 6.72, 21.806], [8.88, 10.225, 23.266], [7.281, 1.807, 18.003], [1.951, 2.515, 19.118], [7.798, 0.941, 14.6], [10.17, 10.303, 19.742], [9.646, 3.245, 19.501], [8.88, 3.224, 23.269], [6.438, 3.222, 23.323], [2.339, 1.47, 22.904], [6.12, 1.473, 21.505], [4.94, 2.894, 19.693], [7.586, 4.972, 22.897], [8.851, 5.291, 19.148], [1.19, 10.218, 23.329], [-0.247, 3.222, 21.8], [8.842, 1.478, 21.312], [8.223, 1.964, 16.187], [8.764, 1.216, 19.263], [7.774, 7.266, 18.826], [7.766, 9.925, 19.013], [4.848, 10.2, 19.657], [2.339, 8.469, 22.906], [4.813, 7.11, 19.067], [3.525, 1.388, 19.112], [5.001, 6.722, 21.796], [6.115, 4.973, 21.506], [7.586, 8.471, 22.898], [3.78, 2.016, 14.568], [3.303, 3.355, 15.978], [3.592, 1.473, 21.318], [2.596, 7.057, 16.846], [6.439, 6.723, 23.322], [3.632, 10.225, 23.276], [9.315, 8.509, 19.104], [3.591, 8.476, 21.319], [4.769, 6.668, 17.024], [7.589, 1.473, 22.896], [0.868, 1.471, 21.514], [-0.245, 10.22, 21.799], [-0.232, 6.796, 19.71], [5.839, 3.369, 18.021], [5.489, 8.741, 17.11], [5.002, 3.222, 21.797], [4.522, 4.681, 17.296], [9.886, 5.123, 17.429], [2.3, 10.441, 18.212], [0.866, 4.973, 21.519], [1.192, 6.72, 23.337], [3.635, 6.722, 23.273], [9.592, 6.399, 15.029], [6.44, 10.223, 23.324], [1.499, 7.21, 14.611], [9.83, 1.286, 17.461], [8.837, 4.978, 21.314], [3.588, 4.976, 21.316], [8.88, 6.721, 23.277], [6.296, 6.388, 15.786], [0.868, 8.466, 21.517], [0.93, 10.362, 16.771], [5.001, 10.223, 21.8], [5.166, 6.057, 13.79], [7.016, 5.227, 13.631], [6.117, 8.473, 21.507], [2.716, 1.221, 12.532], [1.861, 4.405, 17.084], [5.55, 1.266, 12.381], [9.436, 10.749, 13.485], [0.305, 1.814, 13.53], [6.943, 3.468, 16.02], [0.6, 3.127, 17.974], [10.168, 9.788, 15.038], [2.444, 9.521, 15.631], [0.133, 8.717, 17.585], [4.903, 10.214, 14.968], [2.346, 8.173, 19.21], [5.916, 3.018, 13.811], [4.12, 4.794, 14.815], [7.878, 5.304, 15.367], [10.205, 8.015, 14.003], [4.204, 7.626, 15.007], [9.544, 3.248, 15.406]]}, "run_times": ["melt and quench of 2 cells with the learned potential PET-MAD, 64 runs (162 atoms): 1,805 to 4,701 s each on 4 vCPUs (AMD EPYC, Intel Xeon).", "r²SCAN relaxation, 128 runs (162 atoms): 118 to 1,779 s each on 16 vCPUs (AMD EPYC, Intel Xeon).", "HSE06 single point, 4 runs (162 atoms): 430 to 992 s each on 16 vCPUs (AMD EPYC, Intel Xeon)."]}